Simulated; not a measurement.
{"subject": "Diffusion of one Ga adatom on Mo(110)", "series": ["Adatoms on Mo(110), in which the adatom changes", "Ga adatoms on metals' bcc (110) faces, in which the substrate's metal changes"], "substrate": "The cell has Mo₆₄ and one adatom, in 10.89 × 10.89 Å at 109°, and is 22.2 Å high. It was cut from the bcc crystal (a = 3.143 Å in r²SCAN+rVV10), with close-packed rows along x, and its lowest 32 atoms are held. The clean slab was relaxed in each semilocal method, also from one random shake, which found nothing lower by over 0.02 eV. No other reconstruction was tried, whatever the real face does.", "method": {"r²SCAN+rVV10": "Plane-wave PAW in the DFT code, with a cutoff of 450 eV (the middle of a smooth one), 3 × 3 k-points centred on Γ, Gaussian smearing of 0.15 eV extrapolated to zero, and a dipole correction. Sites and saddles were run without spin, unless a test of each found a lower magnetic state. Each site and saddle is converged to 0.03 eV/Å on DFT's own forces, and each saddle's DFT curvature along its path is negative or nearly zero, unless a doubt says otherwise. Forces had an SCF tolerance of 1e-6 eV an atom, which is looser than the default. Each energy had the default, and the program's search for lower electronic states.", "PBEsol": "Converged in the same way at its own lattice constant (-0.4%), with a cutoff of 420 eV. Its points began at r²SCAN+rVV10's, and it had no search of its own for other sites or paths.", "RPBE": "Converged in the same way at its own lattice constant (+1.0%), with a cutoff of 420 eV. Its points began at r²SCAN+rVV10's, and it had no search of its own for other sites or paths.", "search": "The learned potential PET-MAD-S v1.6.0 and then PET-OMAD-S v1.0.0, corrected to this case's 11 r²SCAN+rVV10 points, proposed the structures. From 6 unlike places it found 1 site and traced 2 paths between sites, and 2 exchanges with one surface atom, of which DFT followed the lowest if it came within about 0.6 eV of the hops. Every energy here is DFT's, but which sites a saddle joins, and the stability of each point in other directions, rest on that corrected potential. An exchange that DFT didn't follow can still end far below the adatom's lowest site.", "left_out": "The energies have no zero-point or thermal part, and no spin–orbit coupling. The cell is neutral, and the surface has no defects but those named."}, "known_errors": ["Against 87 measured barriers on flat faces, mostly of metals, r²SCAN+rVV10's median error is 26% (0.08 eV), more often too high than too low, which misses our mark of 20%. Between cases that share an adatom or a substrate and differ by over 0.1 eV, it has the right order in 169 of 186 pairs, with a mean error of 47% of the mean difference. The measurements have errors too, and those of different laboratories sometimes differ severalfold. On the 67 that all three have, the median errors are 25% in r²SCAN+rVV10, 26% in PBEsol and 19% in RPBE.", "Against 26 measured adsorption energies of metal atoms, nearly all on metals, r²SCAN+rVV10's median error is 26% (0.53 eV; always guessing the measured median gives 15%), and it binds too strongly in 21. That misses our mark of 10%.", "A harder search from other starts, begun on another potential, was made for 24 random cases of this sort. It changed none of 31 barriers by over 0.03 eV, and 2 more had a value in only one of the searches. Rearranged structures are only met by chance, and it met one over 0.1 eV below the usual search's lowest in 1 of those cases. In one its lowest site was 1.6 eV (20%) higher.", "In 15 random cases on flat metals, two more layers with a finer k-mesh and more vacuum changed barriers by a mean of 0.01 eV (2% of their mean size) and at most 0.03 eV, and adsorption energies by a mean of 0.04 eV (1% or less of their mean size) and at most 0.14 eV. In 1 case the larger cell gave no barrier. In one more the two cells' lowest sites were unlike structures, 2.8 eV apart.", "In 11 random cases on flat metals, a wider cell changed barriers by a mean of 0.01 eV (3% of their mean size) and at most 0.07 eV, and adsorption energies by a mean of 0.04 eV (1% of their mean size) and at most 0.11 eV. In one more the two cells' lowest sites were unlike structures, 1.1 eV apart."], "meanings": "An adsorption energy is from the clean slab and the free atom, and is negative where the atom binds. A barrier for hopping is the highest saddle on the lowest route that was found from the adatom's lowest site to a copy of it, less that site's energy. A structure counts as rearranged, and not as a site, if an atom of the slab has left its place, or if the adatom lies over 2 Å below where it would touch the slab from above (by covalent radii).", "energies_eV": {"barrier for hopping, in the easiest direction": {"r²SCAN+rVV10": 0.472, "PBEsol": 0.43, "RPBE": 0.371}, "adsorption energy": {"r²SCAN+rVV10": -3.816, "PBEsol": -3.815, "RPBE": -3.019}}, "agreement_between_methods": ["The barrier for hopping spans 0.101 eV among these 3 methods, or 24% of their mean size.", "The adsorption energy spans 0.797 eV among these 3 methods, or 22% of their mean size.", "They agree on the sign of each energy that more than one of them gives."], "rates_per_second": {"about": "At 25, 100, 250 and 400 °C, for crossing one copy of that saddle from the site that its barrier counts from, by transition-state theory with no tunnelling or recrossing. Every method takes r²SCAN+rVV10's prefactors, which treat the adatom alone, on a held slab, as a quantum harmonic oscillator. The prefactors haven't been checked against measurements, and an error of 0.1 eV in a barrier changes a rate 49-fold at 25 °C and 5.6-fold at 400 °C.", "hopping, in the easiest direction": {"prefactor": "2.7e12, 2.7e12, 2.7e12, 2.7e12 (from vibrations of 2.2, 4.1 and 5.5 THz at the site, and 3.5 and 5.2 THz across the saddle)", "r²SCAN+rVV10": "2.8e4, 1.1e6, 7.6e7, 7.8e8", "PBEsol": "1.5e5, 4.2e6, 1.9e8, 1.6e9", "RPBE": "1.4e6, 2.6e7, 7.1e8, 4.5e9", "fastest_over_slowest": "51, 23, 9.4, 5.7"}}, "routes_in_r²SCAN+rVV10": {"barrier for hopping, in the easiest direction": "Routes of this height span the whole plane. On the corrected potential one of them has 1 move, of 2.7 Å, and advances by (-0.9, 2.6) Å."}, "sites_and_saddles_in_r²SCAN+rVV10": {"lowest site": {"place": "a long bridge (the lattice's own site)", "nearest_neighbours_A": "2 Mo at 2.53, 1 Mo at 2.87, 1 Mo at 2.88", "height_over_the_clean_slab's_outermost_atom_A": 1.92, "most_displaced_atom_of_the_slab": "Mo, by 0.07 Å", "adatom's_Bader_charge_e": -0.17, "adatom's_Hirshfeld_moment_muB": 0.0, "change_in_the_work_function_eV": -0.06, "atoms_around_the_adatom_A": "Ga 0.00 0.00 0.00; Mo -0.95 -1.34 -1.93; Mo 0.95 1.34 -1.93; Mo -1.80 1.27 -1.85; Mo 1.80 -1.27 -1.85; Mo 0.00 0.00 -4.05"}, "saddle of the hop": {"energy_over_the_lowest_site_eV": 0.472, "place": "a short bridge", "nearest_neighbours_A": "2 Mo at 2.54", "height_over_the_clean_slab's_outermost_atom_A": 2.04, "most_displaced_atom_of_the_slab": "Mo, by 0.12 Å", "adatom's_Bader_charge_e": -0.07, "adatom's_Hirshfeld_moment_muB": 0.0, "change_in_the_work_function_eV": -0.11, "adatom's_rough_share_of_the_motion_along_the_path": 0.98, "atoms_around_the_adatom_A": "Ga 0.00 0.00 0.00; Mo -1.48 -0.03 -2.07; Mo 1.48 0.03 -2.07; Mo -0.43 -2.53 -2.00; Mo 0.43 2.53 -2.00; Mo 2.27 -2.56 -2.02; Mo -2.27 2.56 -2.02"}}, "clean_surface": {"work_function_eV": {"r²SCAN+rVV10": 4.75, "PBEsol": 4.72, "RPBE": 4.43}, "top_layer's_d_band_centre_from_the_Fermi_level_eV": {"r²SCAN+rVV10": {"Mo": -0.22}}}, "free_atom": {"moment_muB": {"r²SCAN+rVV10": 1.0, "PBEsol": 1.0, "RPBE": 1.0}}, "run_times": ["r²SCAN+rVV10 relaxation of a bulk metal in the DFT code (1 atoms): 9 s on 8 vCPUs (AMD EPYC).", "r²SCAN+rVV10 relaxation of a clean slab (64 atoms): 388 s on 16 vCPUs (AMD EPYC).", "search for sites and paths on the learned potential PET-MAD-S v1.6.0 (65 atoms): 218 s on 8 vCPUs (AMD EPYC).", "r²SCAN+rVV10 single points that steer the search in the DFT code, 2 runs (65 atoms): 9 to 17 s each on one H100.", "search for sites and paths on the learned potential PET-OMAD-S v1.0.0, corrected to the DFT points so far, 2 runs (65 atoms): 89 to 115 s each on 8 vCPUs (Intel Xeon).", "r²SCAN+rVV10 points that settle a minimum, and its search for lower states, in the DFT code (65 atoms): 48 s on one H100.", "r²SCAN+rVV10 points that settle a saddle, and its search for lower states, in the DFT code (65 atoms): 39 s on one H100.", "r²SCAN+rVV10 single point of a clean slab, with the search for lower states, in the DFT code (64 atoms): 391 s on 16 vCPUs (AMD EPYC).", "r²SCAN+rVV10 states of a free atom in the DFT code (1 atoms): 423 s on 8 vCPUs (Intel Xeon).", "r²SCAN+rVV10 single points for the adatom's vibrations in the DFT code, 2 runs (65 atoms): 24 to 25 s each on one H100.", "PBEsol relaxation of a bulk metal in the DFT code (1 atoms): 7 s on 8 vCPUs (AMD EPYC).", "PBEsol relaxation of a clean slab, 2 runs (64 atoms): 19 to 195 s each on 16 vCPUs (AMD EPYC).", "PBEsol single point of a clean slab, with the search for lower states, in the DFT code (64 atoms): 199 s on 16 vCPUs (AMD EPYC).", "PBEsol states of a free atom in the DFT code (1 atoms): 41 s on 8 vCPUs (AMD EPYC).", "PBEsol points that settle a minimum, and its search for lower states, in the DFT code (65 atoms): 24 s on one H100.", "PBEsol points that settle a saddle, and its search for lower states, in the DFT code (65 atoms): 28 s on one H100.", "RPBE relaxation of a bulk metal in the DFT code (1 atoms): 7 s on 8 vCPUs (AMD EPYC).", "RPBE relaxation of a clean slab, 2 runs (64 atoms): 21 to 323 s each on 16 vCPUs (AMD EPYC).", "RPBE single point of a clean slab, with the search for lower states, in the DFT code (64 atoms): 215 s on 16 vCPUs (AMD EPYC).", "RPBE states of a free atom in the DFT code (1 atoms): 42 s on 8 vCPUs (AMD EPYC).", "RPBE points that settle a minimum, and its search for lower states, in the DFT code (65 atoms): 34 s on one H100.", "RPBE points that settle a saddle, and its search for lower states, in the DFT code (65 atoms): 56 s on one H100."]}